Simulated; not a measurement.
{"formula": "Na5TaO5", "space_group": "C2/c", "property": "Raman spectrum", "method": {"name": "harmonic modes at Γ, from force constants, Born charges and Raman tensors by perturbation theory in r²SCAN, with Placzek's formula for a powder's areas at 532 nm and 300 K, off resonance", "program": "Our DFT code, with our own scripts for the modes, their symmetries and their areas", "known_error": "In our tests on 40 insulators, half of 110 measured Raman lines were met within 1.4%, and nine in ten within 7%; the line of largest area was the one that is measured strongest in 8 of 10 crystals (whose spectra we took from memory), and no efficiency was set against a measured one."}, "notes": ["Strongest means of largest area. Widths aren't calculated, and a narrow line may stand taller.", "Only a few kinds of bond are examined in naming a mode's motion, so it may also stretch others.", "The values leave out spin–orbit coupling.", "The remaining notes are on the crystal's structure and ground state.", "In a wide-gap oxide of Ti, V, Nb, Ta, Mo or W, the gap in r²SCAN is typically 0 to 15% below the measured edge of absorption, by our tests."], "structure": {"cell": {"a": 6.264, "b": 10.199, "c": 9.984, "beta": 106.72}, "sites": [["Na", "4e", 0, 0.1699, 0.25], ["Na", "8f", 0.166, 0.3413, 0.0786], ["Na", "8f", 0.1705, 0.1147, 0.5492], ["Ta", "4e", 0, 0.5922, 0.25], ["O", "4e", 0, 0.4067, 0.25], ["O", "8f", 0.1318, 0.3286, 0.6182], ["O", "8f", 0.2033, 0.1068, 0.1047]], "relaxed_in": "r²SCAN", "starting_structure": "a calculated one from the Materials Project"}, "values": {"lines_allowed_by_symmetry": 33, "strongest_line_cm-1": 764, "strongest_line_percent_of_area": 37, "strongest_line_efficiency_1e-9_per_cm_per_sr": 38, "total_efficiency_1e-9_per_cm_per_sr": 100, "lines": [{"frequency_cm-1": 82, "symmetry": "Bg", "area_percent_of_strongest": 8, "kinetic_energy_and_motion": "Ta 57%, O 24%, Na 19%; shifts TaO₅ groups"}, {"frequency_cm-1": 88, "symmetry": "Bg", "area_percent_of_strongest": "<1", "kinetic_energy_and_motion": "O 43%, Ta 39%, Na 17%"}, {"frequency_cm-1": 95, "symmetry": "Ag", "area_percent_of_strongest": 4, "kinetic_energy_and_motion": "Ta 65%, O 21%; shifts TaO₅ groups"}, {"frequency_cm-1": 117, "symmetry": "Bg", "area_percent_of_strongest": 1, "kinetic_energy_and_motion": "Na 43%, Ta 35%, O 22%"}, {"frequency_cm-1": 124, "symmetry": "Ag", "area_percent_of_strongest": 12, "kinetic_energy_and_motion": "Na 82%"}, {"frequency_cm-1": 144, "symmetry": "Ag", "area_percent_of_strongest": 6, "kinetic_energy_and_motion": "Na 84%, O 16%"}, {"frequency_cm-1": 153, "symmetry": "Bg", "area_percent_of_strongest": "<1", "kinetic_energy_and_motion": "Na 78%"}, {"frequency_cm-1": 174, "symmetry": "Bg", "area_percent_of_strongest": 4, "kinetic_energy_and_motion": "Na 88%"}, {"frequency_cm-1": 180, "symmetry": "Ag", "area_percent_of_strongest": 31, "kinetic_energy_and_motion": "Na 89%"}, {"frequency_cm-1": 192, "symmetry": "Ag", "area_percent_of_strongest": 3, "kinetic_energy_and_motion": "Na 81%, O 19%"}, {"frequency_cm-1": 203, "symmetry": "Bg", "area_percent_of_strongest": 3, "kinetic_energy_and_motion": "Na 67%, O 26%"}, {"frequency_cm-1": 218, "symmetry": "Ag", "area_percent_of_strongest": 11, "kinetic_energy_and_motion": "Na 86%"}, {"frequency_cm-1": 220, "symmetry": "Bg", "area_percent_of_strongest": 1, "kinetic_energy_and_motion": "Na 91%"}, {"frequency_cm-1": 227, "symmetry": "Bg", "area_percent_of_strongest": 2, "kinetic_energy_and_motion": "Na 89%"}, {"frequency_cm-1": 245, "symmetry": "Ag", "area_percent_of_strongest": 16, "kinetic_energy_and_motion": "Na 60%, O 39%"}, {"frequency_cm-1": 245, "symmetry": "Bg", "area_percent_of_strongest": "<1", "kinetic_energy_and_motion": "O 59%, Na 39%"}, {"frequency_cm-1": 269, "symmetry": "Bg", "area_percent_of_strongest": 3, "kinetic_energy_and_motion": "Na 69%, O 31%"}, {"frequency_cm-1": 272, "symmetry": "Ag", "area_percent_of_strongest": 5, "kinetic_energy_and_motion": "Na 74%, O 26%"}, {"frequency_cm-1": 278, "symmetry": "Bg", "area_percent_of_strongest": 1, "kinetic_energy_and_motion": "Na 62%, O 35%"}, {"frequency_cm-1": 278, "symmetry": "Ag", "area_percent_of_strongest": 11, "kinetic_energy_and_motion": "Na 75%, O 20%"}, {"frequency_cm-1": 302, "symmetry": "Bg", "area_percent_of_strongest": "<1", "kinetic_energy_and_motion": "Na 84%"}, {"frequency_cm-1": 308, "symmetry": "Ag", "area_percent_of_strongest": 2, "kinetic_energy_and_motion": "O 50%, Na 50%"}, {"frequency_cm-1": 344, "symmetry": "Bg", "area_percent_of_strongest": 1, "kinetic_energy_and_motion": "O 72%, Na 25%; bends TaO₅ groups"}, {"frequency_cm-1": 370, "symmetry": "Ag", "area_percent_of_strongest": "<1", "kinetic_energy_and_motion": "O 89%; bends TaO₅ groups"}, {"frequency_cm-1": 374, "symmetry": "Bg", "area_percent_of_strongest": 8, "kinetic_energy_and_motion": "O 83%; bends TaO₅ groups"}, {"frequency_cm-1": 408, "symmetry": "Bg", "area_percent_of_strongest": 6, "kinetic_energy_and_motion": "O 88%; bends TaO₅ groups"}, {"frequency_cm-1": 443, "symmetry": "Bg", "area_percent_of_strongest": 3, "kinetic_energy_and_motion": "O 91%; bends TaO₅ groups"}, {"frequency_cm-1": 472, "symmetry": "Ag", "area_percent_of_strongest": 5, "kinetic_energy_and_motion": "O 99%; bends TaO₅ groups"}, {"frequency_cm-1": 520, "symmetry": "Bg", "area_percent_of_strongest": 6, "kinetic_energy_and_motion": "O 92%; stretches Ta–O antisymmetrically"}, {"frequency_cm-1": 541, "symmetry": "Ag", "area_percent_of_strongest": 9, "kinetic_energy_and_motion": "O 99%; stretches Ta–O antisymmetrically"}, {"frequency_cm-1": 644, "symmetry": "Ag", "area_percent_of_strongest": 2, "kinetic_energy_and_motion": "O 90%; stretches Ta–O antisymmetrically"}, {"frequency_cm-1": 678, "symmetry": "Bg", "area_percent_of_strongest": "<1", "kinetic_energy_and_motion": "O 89%; stretches Ta–O antisymmetrically"}, {"frequency_cm-1": 764, "symmetry": "Ag", "area_percent_of_strongest": 100, "kinetic_energy_and_motion": "O 100%; stretches Ta–O symmetrically"}], "optical_modes_by_where_symmetry_allows_them": {"Raman": "15Ag + 18Bg", "infrared": "14Au + 16Bu"}, "mean_electronic_permittivity": 2.76}, "ground_state": {"method": "r²SCAN", "program": "our DFT code", "energy_above_hull_meV_per_atom": 0, "magnetic_order": "none"}, "notes_on_the_results": {"notes": ["In the vibration at 764 cm⁻¹, with the largest move of an atom taken as 0.1 Å, the first-order changes of length include +0.05 to +0.10 Å for Ta–O (1.89 to 2.01 Å long, and changing most at 1.89) and −0.10 to 0.00 Å for Na–O (2.27 to 2.44 Å long, and changing most at 2.41).", "For the three strongest lines, the sites with at least 15% of the kinetic energy are: O2 (48%), O1 (35%) and O3 (17%) in the Ag line at 764 cm⁻¹; Na1 (34%), Na2 (32%) and Na3 (24%) in the Ag line at 180 cm⁻¹; Na2 (53%), O2 (23%) and O3 (17%) in the Ag line at 245 cm⁻¹. An element's sites are numbered in the structure's order.", "A separate calculation of its harmonic spectrum, by frozen waves, found no imaginary mode at its own wavevectors.", "The remaining notes are on the crystal's structure and ground state.", "An estimate puts this formula's other structure higher. It rests on a stored DFT result in ABINIT's r²SCAN, shifted by a fit to the scale of our DFT code's r²SCAN. Only the shift depends on a structure that a learned potential relaxed."]}, "run_times": {"this_property": ["Our DFT code, r²SCAN DFPT Γ-point phonons, permittivity and Born charges with their ground state (22 atoms, 45 k-points, further k-points of its own for the field's response): 58 s on 16 vCPUs (AMD EPYC).", "Our DFT code, r²SCAN DFPT Raman tensors and χ⁽²⁾ with their ground state (22 atoms, 18 k-points, 48-point k-mesh for the density and further k-points of its own for the field's response): 2.9 min on 16 vCPUs (Intel Xeon).", "Together these used 62 vCPU-minutes."]}}